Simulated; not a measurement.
{"formula": "Sc5CoIr4", "space_group": "P4/mmm", "property": "Mössbauer parameters", "of": {"nucleus": "193Ir"}, "method": {"name": "r²SCAN", "program": "dft", "known_error": "These runs use the DFT code's usual PAW data, as the ground state did."}, "notes": ["The hyperfine field rests on the calculated magnetic order, leaves out its orbital and dipolar parts, which can be as large, and isn't given as a value. It has hardly been tested at this nucleus, and may be several times off.", "Spin–orbit coupling is left out, which can move the gradients at and beside Ir. In our tests it moved some heavy elements' by next to nothing, and Bi's in Bi₂Se₃ by over half.", "The gradients are those of the magnetic state, whose order, uneven filling of the orbitals or slight distortion can give a site a gradient or an asymmetry that the structure's symmetry forbids.", "The remaining notes are on the crystal's structure and ground state.", "r²SCAN puts the magnetic metals Cr, Fe and Co too low in energy beside many of their compounds, so one that has been made can seem unstable, most of all where that element is among its competing phases.", "r²SCAN can give a metal moments that are too large, or that the real one lacks, and can choose the wrong order."], "values": {"sites": {"Ir1": {"isomer_shift_mm_per_s": 1.18, "quadrupole_splitting_mm_per_s": 0.65, "Vzz_1e21_V_per_m2": 4.23, "asymmetry": 0, "Vzz_axis": "along c", "contact_hyperfine_field_T": null}, "Ir2": {"isomer_shift_mm_per_s": 1.27, "quadrupole_splitting_mm_per_s": 0.35, "Vzz_1e21_V_per_m2": 2.27, "asymmetry": 0, "Vzz_axis": "along c", "contact_hyperfine_field_T": null}}, "mean_isomer_shift_mm_per_s": 1.22}, "structure": {"cell": {"a": 3.183, "c": 16.175}, "sites": [["Sc", "1a", 0, 0, 0], ["Sc", "2g", 0, 0, 0.2019], ["Sc", "2g", 0, 0, 0.4034], ["Co", "1d", 0.5, 0.5, 0.5], ["Ir", "2h", 0.5, 0.5, 0.1008], ["Ir", "2h", 0.5, 0.5, 0.3027]], "relaxed_in": "r²SCAN", "starting_structure": "a calculated one from the Alexandria database"}, "ground_state": {"method": "r²SCAN", "program": "dft", "energy_above_hull_meV_per_atom": 15, "magnetic_order": "ferromagnetic"}, "notes_on_the_results": {"notes": ["The parameters are for atoms at rest. Velocities are for the γ ray of 73 keV. The splitting has the sign of eQVzz, for the ground level's tabulated quadrupole moment Q of +751 mb (Stone, IAEA, INDC(NDS)-0833, 2021). A site's number counts its element's sites in the structure's order.", "At Ir1 the calculation gives a contact hyperfine field of +16.9 T, counted as positive along the crystal's net spin moment.", "At Ir2 the calculation gives a contact hyperfine field of +13.0 T, counted as positive along the crystal's net spin moment.", "By Löwdin's projections in the DFT code, Ir1's d orbitals hold 8.12 electrons, and dxy + dx²−y² − (dxz + dyz)/2 − dz² is −0.03, with z along the axis of Vzz; Ir2's d orbitals hold 8.12 electrons, and dxy + dx²−y² − (dxz + dyz)/2 − dz² is −0.03, with z along the axis of Vzz. These counts move charge from anions to cations, so they compare only between sites with like neighbours, and to about 0.03 electron. A positive imbalance makes Vzz more positive, but uneven p orbitals, which aren't counted, often outweigh it.", "The isomer shift is against Ir metal, from the density at the nucleus by a straight line that is fitted to the measured shifts of 7 sites. So few sites make the known error itself unsure, and five of them are complex ions, which we calculated in salts of our own choice."]}, "run_times": {"this_property": ["r²SCAN single point with electric field gradients (10 atoms, 2,400 k-points, spin-polarised): 89 s on 16 vCPUs (Intel Xeon).", "r²SCAN single point with electric field gradients on a coarser k-mesh as a check (10 atoms, 1,176 k-points, spin-polarised): 2.0 min on 4 vCPUs (Intel Xeon).", "r²SCAN single point (10 atoms, 968 k-points, spin-polarised): 39 s on 16 vCPUs (AMD EPYC).", "Together these used 42 vCPU-minutes."]}}